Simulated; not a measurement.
{"formula": "MgHfO3", "space_group": "R3c", "property": "elastic stiffness", "method": {"name": "r²SCAN, from the stresses under strains of about 1% with the atoms relaxed, at 0 K", "program": "dft", "known_error": "In our tests of r²SCAN on semiconductors and insulators without moments, the bulk modulus was typically 6% from the measured one (167 crystals), and the shear modulus 4%, mostly too high (57)."}, "notes": ["The constants are the independent ones, in Voigt's notation, with x along a and y in the plane of a and b.", "The first three moduli are a polycrystal's, as Hill's means of Reuss's and Voigt's bounds, and they give the sound speeds and the Debye temperature. The hydrostatic bulk modulus is a single crystal's, in the limit of zero pressure. The minimum conductivity is Cahill's estimate of what vibrations alone would carry in the same solid fully disordered, at high temperature, and isn't the crystal's.", "An elastically stable crystal can still have unstable vibrations.", "The values leave out spin–orbit coupling.", "The remaining notes are on the crystal's structure and ground state.", "The gap in r²SCAN is typically 20 to 30% too narrow, by our tests."], "values": {"bulk_modulus_GPa": 172, "shear_modulus_GPa": 98.1, "young_modulus_GPa": 247, "poisson_ratio": 0.26, "elastically_stable": true, "elastic_constants_GPa": {"C11": 315, "C12": 125, "C13": 101, "C33": 273, "C44": 102, "C14": 4.6}, "density_g_per_cm3": 7.33, "hydrostatic_bulk_modulus_GPa": 171, "bulk_modulus_bounds_GPa": [171, 173], "shear_modulus_bounds_GPa": [97.8, 98.3], "universal_anisotropy_index": 0.04, "bulk_over_shear_modulus": 1.75, "young_moduli_along_x_y_z_GPa": [250, 250, 226], "linear_compressibilities_along_x_y_z_per_TPa": [1.72, 1.72, 2.39], "longitudinal_sound_speed_km_per_s": 6.43, "transverse_sound_speed_km_per_s": 3.66, "mean_sound_speed_km_per_s": 4.06, "debye_temperature_K": 538, "minimum_lattice_thermal_conductivity_W_per_m_K": 1.5}, "structure": {"cell": {"a": 5.262, "c": 14.206}, "sites": [["Mg", "6a", 0, 0, 0], ["Hf", "6a", 0, 0, 0.2106], ["O", "18b", 0.0345, 0.3618, 0.2739]], "relaxed_in": "r²SCAN", "starting_structure": "a calculated one, made by putting other elements into a structure from the Materials Project or the Crystallography Open Database and relaxing it with the learned potential PET-OMat"}, "ground_state": {"method": "r²SCAN", "program": "dft", "energy_above_hull_meV_per_atom": 32, "magnetic_order": "none"}, "run_times": {"this_property": ["r²SCAN relaxation in a fixed cell for the elastic constants, 3 runs (10 atoms, 196 k-points, 5 steps): 30 to 93 s each on 4 vCPUs, summing to 2.7 min.", "r²SCAN relaxation in a fixed cell for the elastic constants (10 atoms, 196 k-points, 5 steps): 24 s on 16 vCPUs (Intel Xeon).", "Together these used 17 vCPU-minutes."]}}